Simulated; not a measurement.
{"what": "The least recoil energy that knocks Mo off a surface, as in sputtering and in the ion step of plasma atomic layer etching", "surface": "bare Mo(110), then modified (added H: 6 in the cell, or 7.2 per nm²)", "kick": "It's given to the Mo atom, along the outward normal.", "series": "Other records change the material, its ending, the modifier, its coverage, the kicked atoms or the angle.", "method": "Born–Oppenheimer molecular dynamics in plane-wave PAW DFT, with r²SCAN in VASP, a cutoff of 400 eV and no dipole correction. It has a shifted 2×2 mesh, Gaussian smearing of 0.2 eV, whose free energy it follows, and the PAW files H and Mo.", "search": "The kicked atoms are given one common velocity, and the rest start still, at 0 K. Velocity Verlet moves them on VASP's forces, with no thermostat and a time step that keeps each move under about 0.1 Å. As bonds stretch, the electrons are solved again from spin-polarised starts, and a lower state is taken. A trial near the threshold then goes back to about where that state became the lower. The energy that it still gains is added to the outward motion of the kicked atoms and their ligands. A trial ends once the leading atom has turned back, or has come clear, with whatever it carries, by 2.5 Å more than the covalent radii's sum and at least 4 Å, or by 0.8 Å less once it's over the whole slab and pulled by under 0.2 eV/Å. One that does neither in 1.6 ps or 700 steps, or that nears the slab's next image, counts as not leaving. One that is clear counts as leaving if it has energy to spare. That is its kinetic energy along the normal, less the binding that remains and the numerical drift of the total energy, of which a hot molecule, or one with atoms that weren't kicked, is charged only its rise's share. The binding comes from the slab and the fragment calculated apart, each neutral and as it stands. Kicks are tried until one that takes it off and one that doesn't lie within 6%. That assumes that a stronger kick never does less, which can fail where the atom runs into others or can take them with it. Where that seemed likely, a weaker kick was tried too.", "limits": "This is one site and one direction, and counts only the first flight. What leaves is taken to be neutral, and the electrons stay in their lowest state that was found. Their total spin is free to change, which a real flight may be too quick for, and would then cost more. There are no vibrations, which would spread the threshold, and no spin–orbit coupling, which would lower it for a heavy open-shell atom. It isn't the ion energy at which sputtering begins, since an ion passes on only part of its energy, and that has to be turned outwards.", "check_against_measurements": "Three thresholds in r²SCAN were checked against electron-beam damage. A threshold's largest part is the energy to free an atom, which was checked by 24 elements' cohesive energies, without zero-point or spin–orbit terms. In r²SCAN those are a mean of 0.36 eV (6%) off, and the differences between elements 0.51 eV (25%), of which 94% have the right sign. The three thresholds meet the marks that were set beforehand, but those differences miss theirs, of 20%, so a comparison between elemental solids is rough. Mo's own cohesive energy is 5.70 eV, 16.5% under the measured one (Kittel, 2005). Its bonds to other elements weren't checked.", "slab": "Mo₆₀H₆, over 84 Å². The slab was cut from the bulk crystal, with 5 atomic layers. The lowest 2 are held at the bulk's places. The modified layer is the lowest, in r²SCAN+rVV10 in our DFT code, of those that learned potentials proposed after 10,857 trial structures. A plasma leaves a layer that is less ordered, and often thicker. Its lattice is r²SCAN+rVV10's, from our DFT code. Its free atoms were relaxed in r²SCAN in VASP, to a largest force of 0.02 eV/Å.", "threshold_in_r²SCAN": {"eV": 7.92, "between_eV": [7.783, 8.211], "found": "where the spare energy vanishes, by interpolation", "the_Mo_leaves_just_above_it_as": "Mo", "ratio_to_the_frozen_removal_energy": 1.04}, "the_kicked_atoms": {"about": "In r²SCAN, before the kick. Bonds are judged by distance, up to 1.25 times the covalent radii's sum, but none is counted between a compound's cations, and only one for an H on a non-metal. Bader's charges scatter by about 0.1 e between like atoms.", "kicked_mass_Da": 96.0, "depth_of_the_Mo_under_the_highest_atom_Å": 1.11, "bonds_to_the_rest_Å": {"Mo–Mo": [2.69, 2.69, 2.72, 2.72, 2.72, 2.72, 3.1, 3.1, 3.14, 3.14], "Mo–H": [2.03, 2.03]}, "in_the_way": "Going straight, a kicked Mo would pass 1.70 Å from H 50. They're 2.03 Å apart at rest, and their covalent radii sum to 1.85.", "Bader_charges_e": {"the_kicked_Mo": 0.2, "mean_of_the_atoms_that_hold_it": {"H": -0.43, "Mo": 0.11}}}, "frozen_removal_energy": {"about": "The energy to take the kicked atoms far away with every atom frozen, theirs and the slab's, as single points on the r²SCAN structure. The slab and the free atoms are each neutral, and each the lowest that a few starting spins led to. The other methods start from r²SCAN's electronic states, and only rVV10 has long-range dispersion. Nothing relaxes, so it's more than a desorption energy.", "eV": {"r²SCAN": 7.6, "r²SCAN+rVV10": 7.99, "PBEsol": 9.27, "RPBE": 7.31}, "the_methods": "agree that it costs energy", "spread_eV": 1.96, "spread_%_of_r²SCAN's": 25.8, "moments_in_r²SCAN_μB": {"free Mo": 6, "the slab that is left": 0.0}}, "trials_in_r²SCAN": [{"kick_eV": 7.783, "outcome": "Mo comes clear, but would fall back", "after_fs": 335, "steps_calculated": 155, "highest_rise_Å": 4.41, "kinetic_energy_along_the_normal_eV": 0.03, "binding_that_remains_eV": 0.16, "spare_eV": -0.13, "gained_by_changes_of_spin_state_eV": 0.01, "drift_of_the_total_energy_%_of_the_kick": 0.1}, {"kick_eV": 8.211, "outcome": "Mo leaves", "after_fs": 223, "steps_calculated": 104, "highest_rise_Å": 4.44, "kinetic_energy_along_the_normal_eV": 0.45, "binding_that_remains_eV": 0.16, "spare_eV": 0.28, "gained_by_changes_of_spin_state_eV": 0.02, "drift_of_the_total_energy_%_of_the_kick": 0.2}, {"kick_eV": 10.94, "outcome": "Mo leaves", "after_fs": 135, "steps_calculated": 64, "highest_rise_Å": 4.53, "kinetic_energy_along_the_normal_eV": 3.29, "binding_that_remains_eV": 0.17, "spare_eV": 3.1, "gained_by_changes_of_spin_state_eV": 0.02, "drift_of_the_total_energy_%_of_the_kick": 0.2}], "the_slowest_flight_that_left": {"about": "In r²SCAN, after the kick of 8.211 eV. The rise, the kinetic energy and the pull are along the normal, for the centre of mass of the kicked atoms with any ligands that hung on them, less any that have broken away. Their moment is that within the PAW spheres, which hold only part of it.", "columns": ["fs", "rise_Å", "kinetic_energy_eV", "the_cell's_potential_energy_eV", "pull_back_eV_per_Å", "moment_μB"], "rows": [[13.99, 0.55, 7.13, 0.99, 2.81, 0.0], [27.19, 1.03, 6.04, 2.12, 2.27, 2.13], [42.59, 1.54, 4.81, 3.28, 2.52, 2.94], [60.19, 2.05, 3.52, 4.54, 2.53, 3.69], [79.99, 2.53, 2.35, 5.69, 2.23, 4.03], [106.39, 3.04, 1.45, 6.69, 1.51, 4.3], [139.39, 3.53, 0.87, 7.19, 0.88, 4.45], [178.99, 4.0, 0.58, 7.33, 0.4, 4.52]], "hardest_pull_eV_per_Å": 2.81, "at_a_rise_of_Å": 0.55, "as_Mo_comes_clear": {"angle_from_the_normal_deg": 0, "kinetic_energy_of_its_sideways_motion_eV": 0.0, "kinetic_energy_of_the_slab_eV": 0.32, "largest_move_of_an_atom_of_the_slab_Å": 0.22}}, "least_energy_of_a_particle_that_could_give_the_kick": {"about": "By the kinematics of one elastic head-on collision, from the r²SCAN threshold. They hold only for one direct hit from behind the atom, as by an electron that has crossed a thin foil, and aren't thresholds for a plasma's ions.", "an_ion_eV": {"He": 51.5, "Ne": 13.8, "Ar": 9.54, "Kr": 7.96, "Xe": 8.12}, "an_electron_keV": 273.0}, "tests_of_the_method": {"The frozen removal energy in r²SCAN on a shifted 4×4 mesh": {"eV": 7.57, "difference_eV": -0.03, "difference_%": -0.3}}, "structure": {"about": "In Å, with atoms counted from 0.", "cell": [[10.428, 0.0, 0.0], [-3.792, 8.044, 0.0], [0.0, 0.0, 24.0]], "symbols": ["Mo", "Mo", "Mo", "Mo", "Mo", "Mo", "Mo", "Mo", "Mo", "Mo", "Mo", "Mo", "Mo", "Mo", "Mo", "Mo", "Mo", "Mo", "Mo", "Mo", "Mo", "Mo", "Mo", "Mo", "Mo", "Mo", "Mo", "Mo", "Mo", "Mo", "Mo", "Mo", "Mo", "Mo", "Mo", "Mo", "H", "H", "Mo", "Mo", "Mo", "Mo", "Mo", "Mo", "Mo", "Mo", "Mo", "Mo", "Mo", "Mo", "H", "H", "Mo", "Mo", "Mo", "Mo", "Mo", "Mo", "Mo", "Mo", "Mo", "Mo", "Mo", "Mo", "H", "H"], "positions": [[-0.474, 4.692, 2.0], [0.0, 7.373, 2.0], [1.422, 0.67, 2.0], [1.896, 3.352, 2.0], [2.37, 6.033, 2.0], [4.266, 2.011, 2.0], [4.74, 4.692, 2.0], [5.214, 7.373, 2.0], [6.636, 0.67, 2.0], [7.11, 3.352, 2.0], [-2.844, 6.033, 2.0], [-0.948, 2.011, 2.0], [0.948, 5.362, 4.223], [5.214, 0.0, 4.223], [2.844, 1.341, 4.223], [3.318, 4.022, 4.223], [3.792, 6.703, 4.223], [5.688, 2.681, 4.223], [6.162, 5.362, 4.223], [0.0, 0.0, 4.223], [8.058, 1.341, 4.223], [-1.896, 4.022, 4.223], [-1.422, 6.703, 4.223], [0.474, 2.681, 4.223], [2.37, 6.033, 6.444], [6.636, 0.67, 6.451], [4.266, 2.011, 6.445], [4.74, 4.692, 6.452], [3.785, 6.7, 8.695], [8.053, 1.348, 8.67], [5.695, 2.684, 8.695], [6.166, 5.355, 8.67], [5.214, 7.373, 10.774], [-0.948, 2.011, 10.853], [7.11, 3.352, 10.847], [-2.844, 6.033, 10.853], [6.433, 4.789, 11.964], [7.786, 1.913, 11.963], [7.11, 3.351, 6.444], [11.376, -2.011, 6.451], [9.006, -0.67, 6.445], [9.48, 2.011, 6.452], [8.525, 4.019, 8.695], [12.793, -1.333, 8.67], [10.435, 0.003, 8.695], [10.906, 2.673, 8.67], [9.954, 4.692, 10.774], [3.792, -0.671, 10.853], [11.849, 0.67, 10.847], [1.896, 3.352, 10.853], [11.172, 2.108, 11.964], [12.526, -0.768, 11.963], [8.058, 8.714, 6.444], [12.324, 3.352, 6.451], [9.954, 4.692, 6.445], [10.428, 7.373, 6.452], [9.472, 9.382, 8.695], [13.741, 4.03, 8.67], [11.383, 5.365, 8.695], [11.854, 8.036, 8.67], [10.902, 10.055, 10.774], [4.74, 4.692, 10.853], [12.797, 6.033, 10.847], [2.844, 8.714, 10.853], [12.12, 7.471, 11.964], [13.474, 4.594, 11.963]], "held_atoms": [0, 1, 2, 3, 4, 5, 6, 7, 8, 9, 10, 11, 12, 13, 14, 15, 16, 17, 18, 19, 20, 21, 22, 23], "kicked_atoms": [33], "direction_of_the_kick": [0, 0, 1], "moves_of_over_0.2_Å_by_the_end_of_the_trial_at_8.211_eV": {"Mo 33": [0.0, 0.0, 4.44], "H 37": [-0.06, -0.1, -0.18], "H 50": [0.06, 0.1, -0.19]}}, "run_times": ["r²SCAN relaxation in VASP (66 atoms): 595 s on 32 vCPUs (AMD EPYC).", "single point in VASP (r²SCAN), 7 runs (65 to 66 atoms): 254 to 1,372 s each on 32 vCPUs (AMD EPYC, Intel Xeon).", "single points of a free atom or molecule in VASP, in several spin states (r²SCAN) (1 atoms): 260 s on 16 vCPUs (AMD EPYC).", "a leg of a r²SCAN trajectory in VASP, 10 runs (66 atoms): 2,025 to 5,551 s each on 32 vCPUs (AMD EPYC, Intel Xeon).", "single points in VASP (r²SCAN, r²SCAN+rVV10, PBEsol, RPBE), 2 runs (65 to 66 atoms): 347 to 481 s each on 32 vCPUs (Intel Xeon).", "single points of a free atom or molecule in VASP, in several spin states (r²SCAN, r²SCAN+rVV10, PBEsol, RPBE) (1 atoms): 277 s on 16 vCPUs (AMD EPYC).", "r²SCAN single point in VASP, with Bader's charges by critic2 (66 atoms): 226 s on 32 vCPUs (AMD EPYC)."]}